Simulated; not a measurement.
{"formula": "Rb4BaPu3O12", "space_group": "Im-3m", "property": "relaxed structure and formation energy", "method": {"name": "r²SCAN", "program": "dft", "known_error": "On compounds of Pa to Cm in our tests, with or without rVV10, it missed over 50 measured formation enthalpies by 0.07 to 0.08 eV per atom and 147 volumes by 2.2% on average."}, "notes": ["A learned potential took the relaxation's first steps, and DFT finished it. No distortion of lower symmetry was looked for, except any that an order of spins or orbitals brings, so the crystal may be unstable against one.", "The values with spin–orbit coupling rest on a further run, with no atom moved and the spins started along c. All the others leave it out. With Pa to Cm we haven't tested the coupling's effect on the formation energy against measurement, and it can differ much between functionals and between programs.", "The hull is built from a list of measured and predicted phases of these elements, in the same method. Most of those were relaxed by a learned potential and then loosely by DFT, which in a few left the potential's cell as it was.", "In our tests the cohesive energies of Th to Cm missed by up to 1 eV per atom.", "The density takes Pu's mass number as 244.", "A label such as O1 counts that element's sites, in the structure's order.", "The formation energy is relative to bcc Rb, bcc Ba, distorted δ-Pu (not its usual form, antiferromagnetic in r²SCAN, unlike the real metal) and O₂ molecules.", "Our list of phases has no other structure of this formula, so none was compared.", "A partly filled 5f shell has several states in r²SCAN, and a calculation can end in one that is up to 0.1 eV per atom above the lowest, with another gap and another ranking of the magnetic orders.", "The moments on plutonium are the spins alone, without the orbital moment, which opposes the spin and is usually as large or larger. The real moments on plutonium, and their order, may be quite different, or they may vanish.", "Plutonium has no stable isotope, so this crystal is radioactive.", "Its two gaps alone don't show whether spin–orbit coupling has inverted the bands.", "With spin–orbit coupling a gap in r²SCAN is usually too narrow, unless the bands are inverted, so it needn't be nearer the real one than the gap without.", "r²SCAN can choose the wrong magnetic order, or give one to a crystal that really has none."], "values": {"formation_energy_eV_per_atom": -2.604, "energy_above_hull_meV_per_atom": 25, "cohesive_energy_eV_per_atom": 5.05, "band_gap_eV": 0.41, "gap_is_direct": false, "least_direct_gap_eV": 0.56, "density_g_per_cm3": 6.83, "volume_Å3_per_atom": 17.06, "magnetic_order": "ferromagnetic", "kind_of_order_is_decided_in_this_method": true, "net_moment_μB_per_formula_unit": 6.0, "formation_energy_with_spin_orbit_eV_per_atom": -2.67, "band_gap_with_spin_orbit_eV": 0.15, "dimensions_of_bonding": 3, "is_polar": false, "nearest_neighbours_Å": {"Pu–O": 1.87, "Ba–O": 2.53, "Rb–O": 3.11}, "neighbours": {"Rb": "12 O (6 at 3.11 and 6 at 3.13 Å) [RbO₁₂ cuboctahedron]", "Ba": "6 O at 2.53 Å [BaO₆ octahedron]", "Pu": "6 O (2 at 1.87 and 4 at 2.20 Å, the nearest two 180° apart) [PuO₆ octahedron, uneven bonds]", "O1": "2 Pu at 2.20 Å (180° apart) and 4 Rb at 3.11 Å", "O2": "1 Pu at 1.87 Å, 1 Ba at 2.53 Å and 4 Rb at 3.13 Å"}, "shortest_distances_of_other_pairs_Å": {"Rb–Ba": 3.81, "Rb–Pu": 3.81}, "lowest_mixture_of_other_formulas": [{"formula": "Rb2PuO4", "space_group": "I4/mmm", "share_of_atoms": 0.7, "formation_energy_eV_per_atom": -2.46, "structure_is_from": "the Materials Project"}, {"formula": "BaPuO4", "space_group": "Pbcm", "share_of_atoms": 0.3, "formation_energy_eV_per_atom": -3.025, "structure_is_by_analogy": true}], "energy_above_that_mixture_meV_per_atom": 25}, "structure": {"cell": {"a": 8.803}, "sites": [["Rb", "8c", 0.25, 0.25, 0.25], ["Ba", "2a", 0, 0, 0], ["Pu", "6b", 0, 0.5, 0.5], ["O", "12d", 0.25, 0, 0.5], ["O", "12e", 0.2874, 0, 0]], "relaxed_in": "r²SCAN", "before_relaxation": {"source": "a calculated one from the Alexandria database", "space_group": "Im-3m", "cell": {"a": 8.902}, "sites": [["Rb", "8c", 0.25, 0.25, 0.25], ["Ba", "2a", 0, 0, 0], ["Pu", "6b", 0, 0.5, 0.5], ["O", "12d", 0.25, 0, 0.5], ["O", "12e", 0.2867, 0, 0]]}}, "notes_on_the_results": {"notes": ["Through its 6 O, Ba shares corners with 6 Pu. Through its 6 O, Pu shares corners with 2 Ba and 4 Pu (Pu–O–Pu 180°). That count leaves out Rb.", "The band gap is indirect, from P to N. Both edges of the gap belong to the majority spin. The least direct gap within one spin lies at a point near k = (0.5, 0.5, 0.29). r²SCAN puts the filled 5f levels of plutonium too high and the empty ones too low, so the real gap may be much wider than r²SCAN's, as it was by 1.5 to 2 eV in our tests of three dioxides. Here k is in the reciprocal axes of the conventional cell."]}, "run_times": {"relaxation_and_ground_state": ["The learned potential PET-OMat, first guess at the structure, which DFT may not use (20 atoms): 8 s on 4 vCPUs (Intel Xeon).", "r²SCAN single point, 7 runs: from 16 s (20 atoms, 32 k-points, light settings) to 62 s (40 atoms, 16 k-points, spin-polarised, light settings) on 4 vCPUs (Intel Xeon), summing to 4.3 min.", "r²SCAN single point, 11 runs (spin-polarised): from 16 s (20 atoms, 6×6×6 k-mesh) to 10 min (80 atoms, 64 k-points) on 16 vCPUs (Intel Xeon), summing to 19 min.", "r²SCAN single point (40 atoms, 128 k-points, spin-polarised): 8.6 min on 32 vCPUs (AMD EPYC).", "r²SCAN relaxation (20 atoms, 4×4×4 k-mesh, spin-polarised, 5 steps): 63 s on 16 vCPUs (Intel Xeon).", "r²SCAN single point with band energies, 2 runs (20 atoms, 256 k-points, spin-polarised): 32 s (bands at 32 k-points) and 38 s (bands at 42 k-points) on 16 vCPUs (Intel Xeon).", "r²SCAN single point with band energies (20 atoms, 32 k-points, bands at 13 k-points, spin-polarised): 54 s on 4 vCPUs (Intel Xeon).", "r²SCAN+SOC single point with band energies, 2 runs (20 atoms, 32 k-points): 3.1 min (bands at 13 k-points) and 9.8 min (with a search for the band edges over many further k-points) on 16 vCPUs (Intel Xeon).", "Together these used 14 vCPU-hours."]}}